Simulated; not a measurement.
{"formula": "YCo2Al3", "space_group": "Imma", "property": "orbital make-up of the electronic states", "method": {"name": "r²SCAN, with Löwdin's projections of the states", "program": "our DFT code", "known_error": "In our tests on 61 crystals, our DFT code and VASP agreed within 0.05 eV on a centre and 1 point on a share nine times in ten, but another choice of orbitals often changes a share by 10 to 60% of itself, and typically moves a centre by 0.1 eV, or by 0.3 for an early metal's d and 0.7 for a metal's p."}, "notes": ["Our DFT code projects the states on free atoms' orbitals, made orthogonal by Löwdin's method, and our own script averages over energy, so counts and shares are approximate.", "A shell's centre is the mean energy of the middle 80% of its filled states, over all its element's atoms, and its marks are the means around their 10% and 90% points. Its count includes its share of the bonds, so a formally empty shell has one too.", "Energies are from the Fermi level, and states are counted down to −12 eV, or −17 for Y 4d and Al 3p. A shell may have gaps between its marks, so its centre is a mean and needn't be a level. Weight in a distant band can pull a mark far out, and the centre too.", "Densities of states are of both spins, and are converged to about 5%, except beside narrow peaks and in dips. Those at the Fermi level are averaged over about 0.1 eV, so beside a steep edge they take in its tail.", "The rest of the states lies in shells that aren't named, such as most elements' outer s, or in no orbital, as between the atoms. Most metals' empty p shells aren't projected on, so their neighbours' counts and shares take in part of that weight.", "The d shell of Y is wide enough to take in part of the neighbours' states, so its weight in the filled states and at the Fermi level can be too high.", "The remaining notes are on the crystal's structure and ground state.", "r²SCAN puts the magnetic metals Cr, Fe and Co too low in energy beside many of their compounds, so one that has been made can seem unstable, most of all where that element is among its competing phases.", "r²SCAN can give a metal moments that are too large, or that the real one lacks, and can choose the wrong order."], "caution": "The crystal's structure or ground state is in some doubt; see the notes after the results.", "values": {"filled_shells": {"Y 4d": {"electrons_per_atom": 2.1, "centre_eV": -2.36, "lower_mark_eV": -5.9, "upper_mark_eV": -0.4}, "Co 3d": {"electrons_per_atom": 7.9, "centre_eV": -2.13, "lower_mark_eV": -3.6, "upper_mark_eV": -0.8}, "Al 3p": {"electrons_per_atom": 2.4, "centre_eV": -3.48, "lower_mark_eV": -7.3, "upper_mark_eV": -0.9}}, "states_at_the_fermi_level_per_eV_per_atom": 0.51, "mean_states_per_eV_per_atom_in_ranges_from_the_fermi_level": {"−1.5 to 0 eV": 0.8, "−0.3 to 0 eV": 0.46, "0 to 0.3 eV": 0.65, "0 to 1.5 eV": 0.51}, "shares_at_the_fermi_level_percent": {"Co 3d": 46, "Al 3p": 24, "Y 4d": 23, "the rest": 8}, "states_at_the_fermi_level_per_eV_per_atom_of_its_element": {"Y 4d": 0.7, "Co 3d": 0.69, "Al 3p": 0.24}}, "structure": {"cell": {"a": 7.954, "b": 9.163, "c": 5.228}, "sites": [["Y", "4e", 0, 0.25, 0.7386], ["Co", "8h", 0, 0.078, 0.2266], ["Al", "4c", 0.25, 0.25, 0.25], ["Al", "8f", 0.2568, 0, 0]], "relaxed_in": "r²SCAN", "starting_structure": "a calculated one from the Alexandria database"}, "ground_state": {"method": "r²SCAN", "program": "our DFT code", "energy_above_hull_meV_per_atom": 78, "magnetic_order": "ferromagnetic", "kind_of_order_is_decided_in_this_method": false}, "notes_on_the_results": {"notes": ["Within 1.5 eV of the Fermi level the density of states, per eV and atom and averaged over about 0.1 eV, is highest (1.23) at −0.85 eV. Within 1.5 eV of the Fermi level it is lowest (0.30) at +1.25 eV.", "The remaining notes are on the crystal's structure and ground state.", "The crystal's relaxation began in space group P6/mmm with 6 atoms in the primitive cell, and didn't keep that symmetry.", "Another structure of this formula, one built by analogy with a form of YNi₂Al₃, in space group P6/mmm, lies 20 meV per atom below the crystal.", "The magnetic order is undecided, since an order that lay near or below parallel spins in rougher runs has no final run on this structure."]}, "run_times": {"this_property": ["Our DFT code, r²SCAN single point with density of states (24 atoms, 144 k-points, 968-point k-mesh for the density of states, spin-polarised): 7.7 min on 16 vCPUs (Intel Xeon)."]}}